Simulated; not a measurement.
{"formula": "C3H5LiO2", "space_group": "P2_1/c", "property": "band gap", "method": {"name": "HSE06, without phonons or spin–orbit coupling, but for the values that name the coupling", "program": "dft"}, "notes": ["Coordinates of k are in the reciprocal axes of the conventional cell."], "values": {"band_gap_eV": 7.07, "gap_type": "direct", "valence_top_at": "zone-boundary point k = (0.5, 0, 0)", "conduction_bottom_at": "zone-boundary point k = (0.5, 0, 0)", "least_direct_gap_eV": 7.07, "band_gap_with_spin_orbit_eV": 7.07}, "structure": {"cell": {"a": 9.455, "b": 4.931, "c": 8.365, "beta": 93.25}, "sites": [["Li", "4e", 0.0061, 0.1001, 0.3553], ["H", "4e", 0.2147, 0.1639, 0.133], ["H", "4e", 0.3188, 0.7027, 0.2007], ["H", "4e", 0.3194, 0.1903, 0.9696], ["H", "4e", 0.4268, 0.7276, 0.0368], ["H", "4e", 0.4525, 0.5453, 0.6997], ["C", "4e", 0.1512, 0.5932, 0.4413], ["C", "4e", 0.2675, 0.0424, 0.0439], ["C", "4e", 0.3725, 0.6541, 0.6254], ["O", "4e", 0.0868, 0.0472, 0.833], ["O", "4e", 0.1214, 0.6624, 0.9678]], "relaxed_in": "r²SCAN+rVV10", "starting_structure": "a measured one from the Crystallography Open Database"}, "ground_state": {"method": "r²SCAN+rVV10", "program": "dft", "energy_above_hull_meV_per_atom": 58, "band_gap_eV": 5.68, "magnetic_order": "none"}, "notes_on_the_results": {"notes": ["Spin–orbit coupling doesn't change the gap in r²SCAN on this structure, and so is taken not to change HSE06's.", "The remaining notes are on the crystal's structure and ground state.", "Its volume ends 5% smaller than in the measured structure from which it began. The calculation leaves out thermal and zero-point expansion."], "on_the_method": {"known_error": "In our tests on 19 crystals other than halides to which it gave over 6 eV, HSE06 missed the measured gap, mostly an edge of absorption, by 0.65 eV on average, and was usually too narrow."}}, "run_times": {"this_property": ["HSE06 single point with band energies (44 atoms, 18 k-points, bands at 7 k-points): 31 s on 16 vCPUs (AMD EPYC).", "r²SCAN single point (44 atoms, 24 k-points): 13 s on 4 vCPUs (AMD EPYC).", "r²SCAN single point (44 atoms, 96 k-points): 13 s on 16 vCPUs (AMD EPYC).", "r²SCAN single point with band energies, 2 runs (44 atoms, 24 k-points): 8 s (bands at 17 k-points) and 11 s (bands at 68 k-points) on 16 vCPUs (AMD EPYC).", "r²SCAN+SOC single point with band energies (44 atoms, 24 k-points, with a search for the band edges over many further k-points): 16 s on 16 vCPUs (AMD EPYC).", "Together these used 22 vCPU-minutes.", "Of these, the runs added for a study of the band edges with spin–orbit coupling (methods run: r²SCAN, r²SCAN+SOC) used 14 vCPU-minutes.", "A calculation may also rest on runs that weren't added for it."]}}